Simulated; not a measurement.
{"formula": "RbVO2(IO3)2", "space_group": "P-1", "property": "Seebeck coefficient against doping and temperature", "of": {"carriers": "electrons"}, "method": {"name": "Boltzmann equation at a constant relaxation time, on r²SCAN's bands with spin–orbit coupling", "program": "The DFT code and BoltzTraP2 26.3.1", "known_error": "In our only tests with gaps over 1 eV in r²SCAN, on three oxides and TiCoSb, whose gaps reach 2.2 eV, it fell short of all 14 measured coefficients, typically by a third. Our checks add no k-points between the lines that a note describes, so a value can occasionally be off by several times what they show, above all where many bands cross near an edge, as in a supercell."}, "notes": ["Each mass is that of one parabolic band with as many electrons and the same conductivity or Seebeck coefficient.", "While one sign of carrier conducts, the coefficient depends on how the relaxation time changes with energy, and not on its length. The second set of values has scattering in proportion to the density of states, which in doped crystals missed measurements by more, nearly always falling short, and sometimes had the wrong sign.", "The highest power factor is sought among the dopings of 10¹⁷ to 10²¹ per cm³ that give the coefficient the carriers' own sign, and leave the Fermi level within 0.5 eV of the gap.", "Doping only moves the Fermi level in the static crystal's bands, which is crude at 10²¹ per cm³. Phonon drag and polarons are left out, and whether the crystal can be so doped or so heated isn't calculated.", "The remaining notes are on the crystal's structure and ground state.", "In a chromate or an alkali metal's vanadate, the gap in r²SCAN can be too wide, as four were by 15 to 23% in our tests."], "caution": "Some of these results are doubtful; see the notes after them.", "values": {"net_doping_per_cm3": [1e+18, 1e+19, 1e+20, 1e+21], "seebeck_coefficient_microvolt_per_K": {"300 K": [-708, -510, -311, -115], "600 K": [-753, -555, -356, -154], "900 K": [-777, -578, -380, -178]}, "seebeck_coefficient_with_scattering_by_density_of_states_microvolt_per_K": {"300 K": [-693, -494, -297, -95], "600 K": [-738, -540, -341, -139], "900 K": [-773, -574, -376, -177]}, "seebeck_coefficient_by_axis_microvolt_per_K": {"best conducting": {"300 K": [-705, -507, -308, -108], "600 K": [-746, -547, -348, -145], "900 K": [-769, -570, -371, -169]}, "second": {"300 K": [-765, -567, -372, -191], "600 K": [-811, -613, -414, -209], "900 K": [-824, -626, -427, -223]}, "third": {"300 K": [-649, -450, -251, -57], "600 K": [-714, -515, -317, -121], "900 K": [-749, -551, -352, -154]}}, "conductivity_over_relaxation_time_1e18_per_ohm_m_s": {"300 K": [0.004, 0.04, 0.39, 3.3], "600 K": [0.0026, 0.026, 0.25, 2.2], "900 K": [0.0018, 0.018, 0.18, 1.6]}, "conductivity_over_relaxation_time_by_axis_1e18_per_ohm_m_s": {"best conducting": {"300 K": [0.011, 0.11, 1.1, 8.8], "600 K": [0.0067, 0.067, 0.66, 5.6], "900 K": [0.0045, 0.045, 0.44, 3.8]}, "second": {"300 K": [0.00084, 0.0084, 0.084, 0.92], "600 K": [0.00091, 0.0091, 0.091, 0.92], "900 K": [0.00081, 0.0081, 0.081, 0.78]}, "third": {"300 K": [0.00029, 0.0029, 0.027, 0.14], "600 K": [0.00012, 0.0012, 0.012, 0.087], "900 K": [7.4e-05, 0.00074, 0.0072, 0.058]}}, "fermi_level_above_the_conduction_band_bottom_eV": {"300 K": [-0.16, -0.1, -0.04, 0.03], "600 K": [-0.38, -0.26, -0.14, 0.0], "900 K": [-0.6, -0.42, -0.24, -0.05]}, "conductivity_mass_in_electron_masses": {"300 K": [7.1, 7.1, 7.2, 8.5], "600 K": [11, 11, 11, 13], "900 K": [16, 16, 16, 18]}, "seebeck_mass_in_electron_masses": {"300 K": [5.3, 5.3, 5.2, 4.3], "600 K": [3.7, 3.7, 3.7, 3.2], "900 K": [3.0, 3.0, 3.0, 2.6]}, "highest_power_factor_over_relaxation_time_1e10_W_per_m_K2_s": {"300 K": 5.5, "600 K": 5.6, "900 K": 5.0}, "doping_at_that_power_factor_per_cm3": {"300 K": 4e+20, "600 K": 6e+20, "900 K": 8e+20}, "seebeck_coefficient_at_that_power_factor_microvolt_per_K": {"300 K": -186, "600 K": -195, "900 K": -198}, "gap_of_these_bands_eV": 3.09}, "structure": {"cell": {"a": 5.257, "b": 8.072, "c": 9.783, "alpha": 71.81, "beta": 91.01, "gamma": 88.88}, "sites": [["Rb", "2i", 0.2375, 0.3059, 0.4163], ["V", "2i", 0.2641, 0.8658, 0.8025], ["I", "2i", 0.1781, 0.3523, 0.9413], ["I", "2i", 0.2439, 0.8685, 0.2673], ["O", "2i", 0.0131, 0.0289, 0.6595], ["O", "2i", 0.0688, 0.1745, 0.1006], ["O", "2i", 0.1279, 0.5369, 0.1133], ["O", "2i", 0.1774, 0.2353, 0.8097], ["O", "2i", 0.2782, 0.6718, 0.4137], ["O", "2i", 0.304, 0.684, 0.7661], ["O", "2i", 0.424, 0.85, 0.9509], ["O", "2i", 0.5016, 0.0103, 0.671]], "relaxed_in": "r²SCAN", "starting_structure": "a measured one from the Crystallography Open Database"}, "ground_state": {"method": "r²SCAN", "program": "dft", "energy_above_hull_meV_per_atom": 0, "magnetic_order": "none"}, "notes_on_the_results": {"notes": ["The electrons are so heavy that they may hop rather than move in bands, which the calculation assumes.", "The bands have a gap of 3.09 eV, against a gap of 3.10 eV without spin–orbit coupling.", "Within 0.3 eV of their bottom, the conduction bands have minima at the zone-boundary point k = (0, 0.5, 0.5) (one valley), at the zone-boundary point k = (0, 0, 0.5) (one valley, 0.06 eV higher) and at the zone-boundary point k = (0, 0.5, 0.5) (one valley, 0.30 eV higher). Here k is in the reciprocal axes of the conventional cell. Valleys with a barrier of under 15 meV between them count as one. Where two bands cross, the interpolation can make the crossing look like a valley.", "The sums count the calculated bands' states within 1.2 eV of the band edges, with BoltzTraP2's limit on the Fermi function's argument (fd._FD_XMAX) set to 60. For the second set, our script finds the mean squared velocity at each energy in bins of 0.005 meV, on up to eight randomly shifted k-meshes.", "BoltzTraP2 interpolated the bands from 322 k-points that symmetry leaves distinct, and misses further points near the edges by about 1 meV. The crystal's lattice planes lie up to 9.3 Å apart, so each k-point near a band edge was put on a line of 16 across the zone, at right angles to those planes. As a check, the sums were repeated with lines of half as many, and with a Fourier series that is smoother from one line to the next, each time with other random shifts. That changes the given tables of Seebeck coefficients and conductivities by 2% or less, with a coefficient's size taken as at least 86 μV/K and at most 500.", "The values without an axis are for grains of all orientations side by side. In so low a symmetry the axes are the conductivity's principal ones, which are found anew at each doping and temperature. It can conduct under 5% as well along the third as it does at best, so the coefficient there is of little use."]}, "run_times": {"this_property": ["r²SCAN+SOC single point with band energies, 2 runs (24 atoms, 30 k-points): 40 s (bands at 58 k-points) and 62 s (bands at 86 k-points) on 16 vCPUs (Intel Xeon).", "r²SCAN+SOC single point with band energies, 2 runs (24 atoms, 30 k-points, bands at 112 k-points): 59 s to 2.2 min each on 16 vCPUs (Intel Xeon).", "BoltzTraP2, band interpolation and Boltzmann transport, 3 runs (24 atoms, 21 bands): from 26 s to 38 s (both of those: 322 irreducible k-points) on 4 vCPUs (Intel Xeon), summing to 91 s.", "BoltzTraP2, band interpolation and search for valleys (24 atoms, 21 bands, 104 irreducible k-points): 2 s on 4 vCPUs (Intel Xeon).", "Together these used 84 vCPU-minutes."]}}